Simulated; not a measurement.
{"formula": "NaSn2MoF8", "space_group": "P-1", "property": "electric field gradients and quadrupole couplings", "method": {"name": "r²SCAN+U (U = 2.7 eV on Mo)", "program": "dft", "known_error": "In our tests on 74 crystals, none a known magnet or with a U, 83 quadrupole couplings lay typically 10% from the measured ones, but small ones can be far off, and in four salts with nearly degenerate d orbitals Fe's Mössbauer splittings were mostly 1.6 to 3 times too large."}, "notes": ["The gradients are for atoms at rest. Vzz is the tensor's principal value of largest size. A coupling is the size of eQVzz/h, for the isotope's tabulated quadrupole moment Q (Stone, IAEA, INDC(NDS)-0833, 2021). A site's number counts its element's sites in the structure's order.", "Spin–orbit coupling is left out, which can move the gradients at and beside Sn. In our tests it moved some heavy elements' by next to nothing, and Bi's in Bi₂Se₃ by over half.", "The gradients are those of the magnetic state, whose order, uneven filling of the orbitals or slight distortion can give a site a gradient or an asymmetry that the structure's symmetry forbids. Where it makes a site's atoms differ, the largest is given. An NQR line leaves out the hyperfine field of that order, which would split it.", "The remaining notes are on the crystal's structure and ground state.", "The gap in r²SCAN+U may be too narrow, but a U on Mo or W can also open a gap in a crystal that is really a metal.", "r²SCAN+U can choose the wrong magnetic order, or give one to a crystal that really has none."], "caution": "The crystal's structure or ground state is in some doubt; see the notes after the results.", "values": {"sites": {"Na": {"Vzz_1e21_V_per_m2": 2.47, "asymmetry": 0.39, "Vzz_axis": "at 90° to its shortest bond (to F)", "isotope": "23Na", "quadrupole_coupling_size_MHz": 6.22, "highest_NQR_line_MHz": 3.18}, "Sn": {"Vzz_1e21_V_per_m2": -20.9, "asymmetry": 0.03}, "Mo": {"Vzz_1e21_V_per_m2": 5.72, "asymmetry": 0.8, "isotope": "95Mo", "quadrupole_coupling_size_MHz": 3.05, "highest_NQR_line_MHz": 0.832}, "F1": {"Vzz_1e21_V_per_m2": 13.0, "asymmetry": 0.07}, "F2": {"Vzz_1e21_V_per_m2": 7.27, "asymmetry": 0.46}, "F3": {"Vzz_1e21_V_per_m2": 9.84, "asymmetry": 0.27}, "F4": {"Vzz_1e21_V_per_m2": 6.01, "asymmetry": 0.69}}}, "structure": {"cell": {"a": 5.556, "b": 5.395, "c": 7.889, "alpha": 68.1, "beta": 65.15, "gamma": 76.93}, "sites": [["Na", "1a", 0, 0, 0], ["Sn", "2i", 0.4298, 0.4737, 0.7996], ["Mo", "1b", 0, 0, 0.5], ["F", "2i", 0.3564, 0.1886, 0.3483], ["F", "2i", 0.0812, -0.1348, 0.752], ["F", "2i", 0.2281, 0.6612, 0.4381], ["F", "2i", 0.2986, 0.6651, 0.0489]], "relaxed_in": "r²SCAN+U (U = 2.7 eV on Mo)", "starting_structure": "a calculated one from the Alexandria database"}, "ground_state": {"method": "r²SCAN+U", "program": "dft", "energy_above_hull_meV_per_atom": 42, "magnetic_order": "ferromagnetic", "kind_of_order_is_decided_in_this_method": false}, "notes_on_the_results": {"notes": ["The remaining notes are on the crystal's structure and ground state.", "The crystal's relaxation moved far from the starting structure.", "The magnetic order is undecided, since the lowest states are too close to rank with confidence.", "The gap depends on the order: in r²SCAN+U and on the same k-points, another state, with opposed spins and no net moment, has a gap that is 0.12 eV wider."]}, "run_times": {"this_property": ["r²SCAN+U single point with electric field gradients (12 atoms, 216 k-points, spin-polarised): 43 s on 16 vCPUs (Intel Xeon)."]}}